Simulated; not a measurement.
{"formula": "Ag6Ga", "space_group": "R-3", "property": "relaxed structure and formation energy", "method": {"name": "r²SCAN", "program": "dft", "known_error": "On alloys and other crystals with few anions or none in our tests, it missed measured formation enthalpies by 0.05 eV per atom and volumes by 1.5% on average. Its competing phases and elements may have used any of our builds. Put on one zero, their energies agreed within 0.13 meV per atom in nine of ten, but about one magnetic run in fifty ended in another state."}, "notes": ["The hull is built from a list of measured and predicted phases of these elements, in the same method. Most of those were relaxed by a learned potential and then loosely by DFT, which in a few left the potential's cell as it was.", "In our tests the cohesive energies of 22 transition metals missed by 0.4 eV per atom on average, and a compound carries its elements' errors in proportion.", "The states at the Fermi level are averaged over about 0.1 eV.", "The formation energy is relative to fcc Ag and α-Ga."], "values": {"formation_energy_eV_per_atom": 0.022, "energy_above_hull_meV_per_atom": 32, "cohesive_energy_eV_per_atom": 2.84, "band_gap_eV": 0.0, "states_at_fermi_level_per_eV_per_atom": 0.28, "unenhanced_sommerfeld_coefficient_mJ_per_K2_per_mol_of_atoms": 0.66, "density_g_per_cm3": 9.89, "volume_Å3_per_atom": 17.2, "magnetic_order": "none", "dimensions_of_bonding": 3, "is_polar": false, "nearest_neighbours_Å": {"Ag–Ga": 2.71}, "neighbours": {"Ag": "1 Ga at 2.71 Å and 11 Ag at 2.81 to 3.26 Å", "Ga": "6 Ag at 2.71 Å and 2 Ga at 2.86 Å"}, "lowest_mixture_of_other_formulas": [{"formula": "Ag7Ga2", "space_group": "P-62m", "share_of_atoms": 0.643, "formation_energy_eV_per_atom": -0.014, "structure_is_by_analogy": true}, {"formula": "Ag", "share_of_atoms": 0.357}], "energy_above_that_mixture_meV_per_atom": 32}, "structure": {"cell": {"a": 12.069, "c": 2.863}, "sites": [["Ag", "18f", 0.0405, 0.2318, 0.7238], ["Ga", "3a", 0, 0, 0]], "relaxed_in": "r²SCAN", "before_relaxation": {"source": "a guess, made by putting other elements into a known structure and scaling its cell", "space_group": "R-3", "cell": {"a": 12.21, "c": 2.893}, "sites": [["Ag", "18f", 0.0501, 0.2417, 0.6522], ["Ga", "3a", 0, 0, 0]]}}, "notes_on_the_results": {"notes": ["DFT reaches this structure both by itself and after a learned potential has taken the relaxation's first steps. No distortion of lower symmetry was looked for, except any that an order of spins or orbitals brings, so the crystal may be unstable against one.", "Another structure of this formula, one from Alexandria in space group R-3m, lies 9 meV per atom above the crystal.", "No lower state came from starting with parallel spins."]}, "run_times": {"relaxation_and_ground_state": ["The learned potential PET-MAD, first guess at the structure, which DFT may not use (7 atoms): 10 s on 4 vCPUs (AMD EPYC).", "r²SCAN single point, 6 runs (7 atoms): from 9 s (80 k-points, spin-polarised) to 18 s (875 k-points) on 4 vCPUs (AMD EPYC), summing to 71 s.", "r²SCAN relaxation (7 atoms, 350 k-points, 5 steps): 9 s on 16 vCPUs (AMD EPYC).", "r²SCAN relaxation (7 atoms, 160 k-points, 6 steps): 14 s on 4 vCPUs (AMD EPYC).", "r²SCAN single point with band energies (7 atoms, 448 k-points, bands at 382 k-points): 13 s on 16 vCPUs (AMD EPYC).", "Together these used 12 vCPU-minutes."]}}